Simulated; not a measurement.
{"formula": "TlMnRhSe3", "space_group": "Cmcm", "property": "relaxed structure and formation energy", "method": {"name": "r²SCAN", "program": "our DFT code", "known_error": "On compounds other than oxides and halides in our tests, it missed measured formation enthalpies by 0.06 eV per atom and volumes by 1.6% on average. Its competing phases and elements may have used any of our builds. Put on one zero, their energies agreed within 0.13 meV per atom in nine of ten, but about one magnetic run in fifty ended in another state."}, "notes": ["A learned potential took the relaxation's first steps, and DFT finished it. No distortion of lower symmetry was looked for, except any that an order of spins or orbitals brings, so the crystal may be unstable against one.", "The values with spin–orbit coupling rest on a further run, with no atom moved and the spins started along c. All the others leave it out. In our tests on six compounds, our DFT code and VASP differed by 0.01 eV per atom on average in the coupling's effect on the formation energy.", "The hull is built from a list of measured and predicted phases of these elements, in the same method. Most of those were relaxed by a learned potential and then loosely by DFT, which in a few left the potential's cell as it was.", "In our tests the cohesive energies of 22 transition metals missed by 0.4 eV per atom on average, and a compound carries its elements' errors in proportion.", "Without spin–orbit coupling, which lowers free atoms of Tl, Pb, Bi and Po, the cohesive energy is too high.", "A label such as Se1 counts that element's sites, in the structure's order.", "Our list of phases has no other structure of this formula, so none was compared.", "Its gap is called direct or indirect in the zone of the magnetic cell, which is twice as large as the crystal's primitive cell and folds its bands.", "r²SCAN can choose the wrong magnetic order, or give one to a crystal that really has none."], "caution": "Some of these results are doubtful; see the notes after them.", "values": {"formation_energy_eV_per_atom": -0.576, "energy_above_hull_meV_per_atom": 77, "cohesive_energy_eV_per_atom": 3.63, "band_gap_eV": 0.07, "gap_is_direct": false, "least_direct_gap_eV": 0.1, "density_g_per_cm3": 7.25, "volume_Å3_per_atom": 22.87, "magnetic_order": "antiferromagnetic", "kind_of_order_is_decided_in_this_method": true, "net_moment_μB_per_formula_unit": 0.0, "formation_energy_with_spin_orbit_eV_per_atom": -0.551, "band_gap_with_spin_orbit_eV": 0.06, "dimensions_of_bonding": 3, "is_polar": false, "nearest_neighbours_Å": {"Mn–Se": 2.44, "Rh–Se": 2.57, "Tl–Se": 3.35}, "neighbours": {"Tl": "8 Se (2 at 3.35, 4 at 3.43 and 2 at 3.44 Å) and 2 Mn at 3.58 Å", "Mn": "4 Se at 2.44 Å, 4 Rh at 3.16 Å and 2 Tl at 3.58 Å [MnSe₄ tetrahedron, angles 104 to 123°]", "Rh": "6 Se (4 at 2.57 and 2 at 2.65 Å) [RhSe₆ octahedron, angles 82 to 98°]", "Se1": "2 Mn at 2.44 Å, 2 Rh at 2.65 Å and 2 Tl at 3.35 Å", "Se2": "1 Mn at 2.44 Å, 2 Rh at 2.57 Å and 3 Tl (2 at 3.43 and 1 at 3.44 Å)"}, "shortest_distances_of_other_pairs_Å": {"Tl–Tl": 3.85, "Mn–Mn": 3.85, "Rh–Rh": 3.85}, "lowest_mixture_of_other_formulas": [{"formula": "Tl2Mn3Se4", "space_group": "P2/c", "share_of_atoms": 0.5, "formation_energy_eV_per_atom": -0.798, "structure_is_by_analogy": true}, {"formula": "Rh2Se3", "space_group": "Pbcn", "share_of_atoms": 0.278, "formation_energy_eV_per_atom": -0.512, "structure_is_from": "the Materials Project"}, {"formula": "TlRhSe2", "space_group": "P-3m1", "share_of_atoms": 0.222, "formation_energy_eV_per_atom": -0.501, "structure_is_from": "OQMD"}], "energy_above_that_mixture_meV_per_atom": 77}, "structure": {"cell": {"a": 3.851, "b": 14.52, "c": 9.814}, "sites": [["Tl", "4c", 0, 0.2434, 0.25], ["Mn", "4c", 0, 0.5351, 0.25], ["Rh", "4a", 0, 0, 0], ["Se", "4c", 0, 0.9319, 0.25], ["Se", "8f", 0, 0.3845, 0.5314]], "relaxed_in": "r²SCAN", "before_relaxation": {"source": "a calculated one from the Open Quantum Materials Database", "space_group": "Cmcm", "cell": {"a": 3.772, "b": 14.891, "c": 9.878}, "sites": [["Tl", "4c", 0, 0.2438, 0.25], ["Mn", "4c", 0, 0.5372, 0.25], ["Rh", "4a", 0, 0, 0], ["Se", "4c", 0, 0.9333, 0.25], ["Se", "8f", 0, 0.3853, 0.5344]]}}, "notes_on_the_results": {"notes": ["Through its 8 Se, Tl shares faces with 2 Tl, edges with 4 Tl, 3 Mn and 6 Rh, and corners with 4 Mn and 4 Rh. Through its 4 Se, Mn shares edges with 3 Tl and 4 Rh, and corners with 4 Tl and 2 Mn (Mn–Se–Mn 104°). Through its 6 Se, Rh shares edges with 6 Tl, 4 Mn and 2 Rh, and corners with 4 Tl and 2 Rh (Rh–Se–Rh 136°).", "The formation energy is relative to hcp Tl, antiferromagnetic δ-Mn (lower in r²SCAN than its usual form), fcc Rh and trigonal Se.", "In its magnetic order, a distortion shifts atoms by up to 0.01 Å, which is averaged out in the structure that is given.", "Spin–orbit coupling changes the gap by at most a third, and on average narrows the direct gaps by under a third of the least one, so the bands are taken not to be inverted by it. Its band edges weren't searched for again with spin–orbit coupling, so its gap with that may be too wide.", "Calculated moments can open a gap as narrow as this crystal's in one that is really a metal, as r²SCAN's do in TaSe₂, though a real gap may also be wider."]}, "run_times": {"relaxation_and_ground_state": ["The learned potential PET-OMat, first guess at the structure, which DFT may not use (12 atoms): 8 s on 4 vCPUs (Intel Xeon).", "Our DFT code, r²SCAN single point, 5 runs (12 atoms, spin-polarised): from 11 s (48 k-points) to 38 s (120 k-points, light settings) on 4 vCPUs, summing to 89 s.", "Our DFT code, r²SCAN single point, 10 runs (spin-polarised, light settings): from 13 s (12 atoms, 160 k-points) to 66 s (24 atoms, 80 k-points) on 16 vCPUs (Intel Xeon), summing to 6.0 min.", "Our DFT code, r²SCAN relaxation, 4 runs (spin-polarised): from 42 s (12 atoms, 432 k-points, 3 steps) to 2.4 min (24 atoms, 72 k-points, 7 steps) on 16 vCPUs (Intel Xeon), summing to 5.0 min.", "Our DFT code, r²SCAN single point with band energies, 4 runs (24 atoms, spin-polarised): from 30 s (168 k-points, bands at 34 k-points) to 2.8 min (168 k-points, bands at 162 k-points) on 16 vCPUs, summing to 5.9 min.", "Our DFT code, r²SCAN+SOC single point with band energies (24 atoms, 60 k-points, bands at 15 k-points): 2.9 min on 16 vCPUs (Intel Xeon).", "Together these used 5.4 vCPU-hours."]}}